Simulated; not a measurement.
{"formula": "ZnCl2", "space_group": "I-42d", "property": "Pockels effect", "method": {"name": "r²SCAN perturbation theory for χ⁽²⁾, the Raman tensors and the Born charges, and r²SCAN+rVV10 finite displacements for the vibrations at Γ, in a clamped cell at 0 K and at low optical frequency", "program": "The DFT code, with our own scripts for combining those by Veithen, Gonze and Ghosez's formula", "known_error": "In our tests on ten bulk crystals with gaps over 1.5 eV in r²SCAN, a main entry was typically 16% from the measured one and 0.6 to 1.3 times it, but three or four times off against films of AlN and GaN, and other entries were rougher."}, "notes": ["r is in Voigt's notation, with x, y and z along a, b and c. Symmetry gives the entries that aren't listed, and all change sign in the inverted crystal.", "Each largest value is over all polarisations of the light and directions of the field. The field's sense, which isn't given, is the one that makes r positive, and its parts' signs follow that.", "A field E changes the refractive index n by −n³rE/2.", "A direction in square brackets is a lattice vector's.", "The remaining notes are on the crystal's structure and ground state.", "The gap of a halide in r²SCAN+rVV10 is typically 25 to 35% too narrow, by our tests."], "values": {"largest_r_pm_per_V": 3.15, "largest_n3r_pm_per_V": 16.1, "largest_n3r_over_the_permittivity_along_the_field_pm_per_V": 2.94, "of_the_largest_r": {"light_polarised": "along [110]", "field": "along c", "electrons_part_pm_per_V": 0.79, "ions_part_pm_per_V": 2.35, "clamped_permittivity_along_the_field": 6.22, "vibrations_that_give_most": [{"frequency_cm-1": 105, "part_pm_per_V": 2.9, "kinetic_energy": "72% on Cl and 28% on Zn"}, {"frequency_cm-1": 280, "part_pm_per_V": -0.55, "kinetic_energy": "76% on Cl and 24% on Zn"}]}, "of_the_largest_n3r": {"light_polarised": "at θ = 73° from z and φ = 45° from x", "field": "at θ = 24° from z and φ = 45° from x", "refractive_index": 1.723, "r_pm_per_V": 3.14, "electrons_part_pm_per_V": 0.84, "ions_part_pm_per_V": 2.31, "vibrations_that_give_most": [{"frequency_cm-1": 105, "part_pm_per_V": 2.43, "kinetic_energy": "72% on Cl and 28% on Zn"}, {"frequency_cm-1": 280, "part_pm_per_V": -0.46, "kinetic_energy": "76% on Cl and 24% on Zn"}]}, "of_the_largest_n3r_over_the_permittivity": {"light_polarised": "at θ = 55° from z and φ = 45° from x", "field": "at θ = 59° from z and φ = 45° from x", "refractive_index": 1.731, "r_pm_per_V": 2.9, "electrons_part_pm_per_V": 0.89, "ions_part_pm_per_V": 2.01, "clamped_permittivity_along_the_field": 5.13, "vibrations_that_give_most": [{"frequency_cm-1": 105, "part_pm_per_V": 0.99, "kinetic_energy": "72% on Cl and 28% on Zn"}, {"frequency_cm-1": 82, "part_pm_per_V": 0.76, "kinetic_energy": "85% on Cl and 15% on Zn"}]}, "r_pm_per_V": {"r63": -3.15, "r41": -2.26}, "electrons_parts_pm_per_V": {"r63": -0.79, "r41": -0.76}, "ions_parts_pm_per_V": {"r63": -2.35, "r41": -1.5}, "refractive_indices_for_light_polarised": {"across c": 1.72, "along c": 1.753}}, "measured": ["Measured: refractive index 1.687 (α, at 589 nm, in the basal plane).", "Measured: refractive index 1.713 (α, at 589 nm, along c)."], "structure": {"cell": {"a": 5.287, "c": 10.303}, "sites": [["Zn", "4a", 0, 0, 0], ["Cl", "8d", 0.2503, 0.25, 0.125]], "relaxed_in": "r²SCAN+rVV10", "starting_structure": "a calculated one from the Materials Project"}, "ground_state": {"method": "r²SCAN+rVV10", "program": "dft", "energy_above_hull_meV_per_atom": 0, "magnetic_order": "none"}, "notes_on_the_results": {"notes": ["The electrons' response keeps r²SCAN's own gap, which is about 4.7 eV on its k-mesh, though a mesh can miss the band edges. The cell is clamped, as above its acoustic resonances, so the part that a piezoelectric strain adds is left out."]}, "run_times": {"this_property": ["r²SCAN DFPT Raman tensors and χ⁽²⁾ with their ground state (6 atoms, 3×3×3 k-mesh, 5×5×5 k-mesh for the density and further k-points of its own for the field's response): 25 s on 16 vCPUs (AMD EPYC).", "r²SCAN+rVV10 finite-difference Γ-point phonons with their ground state (6 atoms, 75 k-points): 14 s on 16 vCPUs (AMD EPYC).", "r²SCAN DFPT permittivity and Born charges with their ground state (6 atoms, 75 k-points, further k-points of its own for the field's response): 12 s on 4 vCPUs (AMD EPYC).", "Together these used 11 vCPU-minutes."]}}